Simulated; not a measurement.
{"series": "The resistance of the Σ9 (771)/(-5-57)[1-10] asymmetric tilt boundary in cubic conductors", "what_changes": "the conductor, and with it any crystal structure and the boundary's lowest form, such as which element lies on its plane", "about": "These values are gathered from the members' own records, and the series may have further members that aren't given here. A pair of members is compared in the methods that have both. The methods disagree on it if two put it in opposite orders, each by more than any stated margin, and it's otherwise too close to tell if one is within that margin. Signs are counted likewise. A percentage is null where the mean size is within the margin. Agreement between methods doesn't show that they're right.", "quantities": [{"quantity": "the specific resistance at 300 K, in fΩ m²", "methods_and_checks": [{"for": ["Cu (fcc)", "Ag (fcc)", "Al (fcc)", "Rh (fcc)"], "about": "Landauer transmission from plane-wave DFT, in r²SCAN, PBEsol and LAK (the meta-GGA of Lebeda, Aschebrock and Kümmel), across one flat, ordered boundary that r²SCAN relaxed from potentials' proposals. The resistance leaves out the perfect crystals' ballistic one. This method missed its lab check. As a share of what measured polycrystals show for each boundary crossed, which is itself uncertain by up to twofold, the median resistance of clean coincidence boundaries was about 90% in Al, 20% in Cu and 20% in Ni. Against less certain measurements it was about 50% in Au and 80% in Mo. Aluminium's coherent twin resisted 9 times as much as in its one measurement, in each of two programs. Earlier studies by this method missed too, as real boundaries in bulk metals resisted more than the calculated ones."}, {"for": ["Au (fcc)", "Ir (fcc)"], "about": "Landauer transmission from plane-wave DFT, in r²SCAN, PBEsol, LAK (the meta-GGA of Lebeda, Aschebrock and Kümmel) and PBEsol+SOC (with spin–orbit coupling), across one flat, ordered boundary that r²SCAN relaxed from potentials' proposals. The resistance leaves out the perfect crystals' ballistic one. This method missed its lab check. As a share of what measured polycrystals show for each boundary crossed, which is itself uncertain by up to twofold, the median resistance of clean coincidence boundaries was about 90% in Al, 20% in Cu and 20% in Ni. Against less certain measurements it was about 50% in Au and 80% in Mo. Aluminium's coherent twin resisted 9 times as much as in its one measurement, in each of two programs. Earlier studies by this method missed too, as real boundaries in bulk metals resisted more than the calculated ones."}, {"for": ["Co (fcc)", "Ni (fcc)"], "about": "The resistance leaves out the perfect crystals' ballistic one. In a magnet each spin's resistance is found alone, and the two are combined in parallel. This method missed its lab check. As a share of what measured polycrystals show for each boundary crossed, which is itself uncertain by up to twofold, the median resistance of clean coincidence boundaries was about 90% in Al, 20% in Cu and 20% in Ni. Against less certain measurements it was about 50% in Au and 80% in Mo. Aluminium's coherent twin resisted 9 times as much as in its one measurement, in each of two programs. Earlier studies by this method missed too, as real boundaries in bulk metals resisted more than the calculated ones."}, {"for": ["Pd (fcc)"], "about": "The resistance leaves out the perfect crystals' ballistic one. This method missed its lab check. As a share of what measured polycrystals show for each boundary crossed, which is itself uncertain by up to twofold, the median resistance of clean coincidence boundaries was about 90% in Al, 20% in Cu and 20% in Ni. Against less certain measurements it was about 50% in Au and 80% in Mo. Aluminium's coherent twin resisted 9 times as much as in its one measurement, in each of two programs. Earlier studies by this method missed too, as real boundaries in bulk metals resisted more than the calculated ones."}, {"for": ["Pt (fcc)"], "about": "The resistance leaves out the perfect crystals' ballistic one. This method missed its lab check. As a share of what measured polycrystals show for each boundary crossed, which is itself uncertain by up to twofold, the median resistance of clean coincidence boundaries was about 90% in Al, 20% in Cu and 20% in Ni. Against less certain measurements it was about 50% in Au and 80% in Mo. Aluminium's coherent twin resisted 9 times as much as in its one measurement, in each of two programs. Earlier studies by this method missed too, as real boundaries in bulk metals resisted more than the calculated ones."}, {"for": ["TiN (rock salt)"], "about": "Landauer transmission from plane-wave DFT, in r²SCAN, PBEsol and LAK (the meta-GGA of Lebeda, Aschebrock and Kümmel), across one flat, ordered boundary that r²SCAN relaxed from potentials' proposals. The resistance leaves out the perfect crystals' ballistic one. We found no usable measurement of the resistance of a boundary or fault in such a compound. On elemental metals' clean boundaries this method missed its lab check, as in earlier studies, since real polycrystals resisted up to several times as much."}], "members": [{"member": "Cu (fcc)", "note": "A lower candidate was set aside, since its grains had distorted to their middles or its relaxation hadn't ended. The bicrystal in which it was searched was distorted even in its grains' middles, so thicker grains may have another form.", "r²SCAN": 0.21, "PBEsol": 0.207, "LAK": 0.217}, {"member": "Ag (fcc)", "note": "A lower candidate was set aside, since its grains had distorted to their middles or its relaxation hadn't ended.", "r²SCAN": 0.208, "PBEsol": 0.225, "LAK": 0.198}, {"member": "Al (fcc)", "r²SCAN": 0.444, "PBEsol": 0.385, "LAK": 0.46}, {"member": "Au (fcc)", "note": "A lower candidate was set aside, since its grains had distorted to their middles or its relaxation hadn't ended. The bicrystal in which it was searched was distorted even in its grains' middles, so thicker grains may have another form.", "r²SCAN": 0.344, "PBEsol": 0.368, "LAK": 0.321, "PBEsol+SOC": 0.403}, {"member": "Co (fcc)"}, {"member": "Ir (fcc)", "note": "In PBEsol+SOC: the program didn't reach its target for the k-points.", "r²SCAN": 0.599, "PBEsol": 0.583, "LAK": 0.628, "PBEsol+SOC": 0.629}, {"member": "Ni (fcc)"}, {"member": "Pd (fcc)"}, {"member": "Pt (fcc)"}, {"member": "Rh (fcc)", "r²SCAN": 0.416, "PBEsol": 0.423, "LAK": 0.403}, {"member": "TiN (rock salt)", "note": "Few or none of the search's random starts led straight to this form, so a lower one may well exist. In the transmission's longer slab r²SCAN leaves a force of 0.27 eV/Å on a relaxed atom.", "r²SCAN": 1.4, "PBEsol": 1.37, "LAK": 1.41}]}]}